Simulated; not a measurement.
{"film": "amorphous Ga₂O₃", "guest": "Pb", "charge": "+2", "method": "Plane-wave PAW DFT in our DFT code, at Γ, in fixed periodic cells with one added atom of the guest. Many starts were proposed by a learned potential, and r²SCAN found every structure here, with a cutoff of 330 eV, coarse grids and a held total spin. Energies are single points at those structures, with a free spin and the program's search for lower electronic states, in r²SCAN, r²SCAN+rVV10 and PBEsol at 570 eV, and in HSE06 and DD-PBE0 at 510 eV. (The cutoffs are smooth, and the program's warnings quote their upper ends, 10% higher.) Another method may prefer another site, spin or path than r²SCAN's. DD-PBE0 is PBE0 with 1/ε∞ of exact exchange, here 0.29. A full shell with a wide gap was tested for a magnetic state only in r²SCAN. There is no spin–orbit coupling, and no thermal or zero-point term. A cell's highest filled and lowest empty Kohn–Sham levels are given where they lie at the guest, shifted for its images, which can put them outside the gap.", "cells": "The film is modelled by 6 periodic cells, with no surface, which were chosen from 8 for a low energy and a wide gap. First the learned potential PET-MAD-S 1.6 quenched them from the melt at a median rate of about 50 K/ps, with springs to keep hot anions from pairing. r²SCAN, in an earlier build of our DFT code, then aged each by keeping whichever of over 100 local disturbances lowered it, and r²SCAN+rVV10 relaxed it to zero stress. This record uses 2 of them.", "check_against_measurements": "This film and charge haven't been checked. In the method's main check, which it missed, singly charged ions' barriers in SiO₂ and As₂Se₃ were about a quarter too low. Six looser comparisons were from 56% too low to 31% too high, and four disputed or doubtful measurements were missed by factors of 2 to 9.", "known_errors": "Cells' barriers scatter by a median 21% of their mean. A missed chain leaves a barrier too high, and a missed site too low. Searched twice as hard from another seed, 11 barriers under 2.8 eV moved by a mean of 7% (37% at worst). Higher ones are usually too high: 11 moved by a mean of 12% (39% at worst), mostly downwards. The RPA, at r²SCAN's structures, differed from 113 full shells' barriers by a mean of 4%, and VASP's r²SCAN from 14 barriers by 1%. In cells four times as large, 9 barriers at charge +1 moved by a mean of 1.4%, and 3 other saddles weren't found again. Real films have rarer and deeper traps, and other defects, than a few small cells do.", "film_alone": {"atoms_in_a_cell": {"Ga": 42, "O": 63}, "density_g_per_cm3": 5.33, "r²SCAN_permittivity_at_Γ_as_a_median_of_three_cells": {"static": 11.27, "optical": 3.47}, "gap_at_Γ_eV": {"r²SCAN": 2.6, "r²SCAN+rVV10": 2.55, "PBEsol": 1.95, "HSE06": 3.78, "DD-PBE0": 4.93}}, "definitions": "A cell's barrier is the highest top on the lowest chain of hops found that takes the guest from its lowest site to a site at least 10 Å away, and counts from the lowest site. The search, in r²SCAN, pulled the guest from the low sites in many directions, ran elastic bands between some of them, converged the saddles that mattered, and relaxed to both sides of each. The other methods were run only at the first site and r²SCAN's one or two highest tops, so they can miss their own highest. It's that atom's own barrier, with no field and no other defect. The charge is the whole cell's, and the barrier has no correction for its images. The film's strain energy is that of its atoms as they stand, with the guest taken away, over the untouched film. Its lasting change compares the last site with the first, each emptied and relaxed. Two of the film's atoms count as bonded up to 0.33 Å over their covalent radii's sum, unless both are Si, Ge, B or P and they share two or more N, O or C neighbours. A bond is listed as broken or made only if their distance also changes by over 0.5 Å, and a metal's contacts with metals, Si or Ge aren't listed.", "this_charge's_mean_energy_over_the_stablest_at_mid-gap_eV": {"r²SCAN": 0.0, "HSE06": 0.0}, "methods_spread_percent_of_r²SCAN's": 12, "methods_agree_on_the_cells'_order": true, "rates": {"about": "log₁₀ of the rate a second of such a move, from each method's mean barrier, with an assumed prefactor of 10¹³ a second, no field, and the film and the charge unchanged. An error of 0.2 eV is 1.5 powers of ten at 400 °C.", "100 °C": {"r²SCAN": -37.4, "r²SCAN+rVV10": -37.2, "PBEsol": -32.1, "HSE06": -37.8, "DD-PBE0": -37.9, "r²SCAN's_slowest_and_fastest_cells": [-49.5, -25.2]}, "400 °C": {"r²SCAN": -14.9, "r²SCAN+rVV10": -14.9, "PBEsol": -12.0, "HSE06": -15.2, "DD-PBE0": -15.2, "r²SCAN's_slowest_and_fastest_cells": [-21.7, -8.2]}}, "by_cell": {"cell 1": {"search": "11 paths that a learned potential proposed, 540 pulls and 17 bands met 181 sites and 65 converged saddles, in 23,475 force calls, of which the last 9,256 gained little or nothing.", "r²SCAN": {"lowest_site": {"film's_bonds_changed": {"broken": {"Ga–O": 5}, "made": {"Ga–O": 3}}, "neighbours_Å": "O 2.27, O 2.38, O 2.46, O 2.53, O 2.64", "guest's_Bader_charge_e": 1.43, "cell's_moment_μB": 0, "highest_filled_level": {"over_the_film's_valence_edge_eV": -0.22, "share_on_the_guest": 0.22}, "film's_strain_energy_eV": 2.87, "atoms_within_3.6_Å_of_the_guest_xyz": "O -0.48 -1.77 -1.34; O -2.04 0.71 1.01; O -0.66 -1.92 1.39; O -1.58 1.06 -1.67; O 2.55 -0.65 -0.16; Ga -2.14 2.23 -0.34; O 1.62 0.11 -2.70; Ga 0.62 -1.53 -2.75; O 1.88 -0.85 2.53; Ga -0.45 -3.25 -0.01; O 0.03 1.96 2.74; Ga 1.53 0.96 2.93; O 1.40 -3.17 0.55"}, "highest_top": {"distance_from_the_lowest_site_Å": 7.4, "film's_bonds_changed_since_then": {"broken": {"Ga–O": 8}, "made": {"Ga–O": 12}}, "neighbours_Å": "O 2.21, O 2.26, O 2.50, O 2.61, Ga 2.74", "guest's_Bader_charge_e": 1.37, "cell's_moment_μB": 0, "highest_filled_level": {"over_the_film's_valence_edge_eV": -0.4, "share_on_the_guest": 0.17}, "film's_strain_energy_eV": 4.53}, "hops": [{"top_eV": 1.03, "neighbours_at_the_top_Å": "O 2.40, O 2.42, O 2.48, O 2.53", "next_site_eV": 0.26, "neighbours_there_Å": "O 2.31, O 2.44, O 2.47", "guest_moves_Å": 1.8, "film's_largest_move_Å": 2.2, "lesser_sites_passed": 3}, {"top_eV": 2.22, "next_site_eV": 1.4, "neighbours_there_Å": "O 2.19, O 2.42, O 2.53, O 2.59, O 2.59", "guest_moves_Å": 3.9, "film's_largest_move_Å": 1.1, "lesser_sites_passed": 1}, {"top_eV": 1.87, "neighbours_at_the_top_Å": "O 2.19, O 2.47, O 2.72", "next_site_eV": 0.3, "guest_moves_Å": 2.6, "film's_largest_move_Å": 1.1}, {"top_eV": 4.5, "neighbours_at_the_top_Å": "O 2.20, O 2.28, O 2.46, O 2.47, O 2.49, O 2.69, Ga 2.76", "next_site_eV": 3.86, "guest_moves_Å": 4.0, "film's_largest_move_Å": 0.9, "lesser_sites_passed": 5}, {"top_eV": 4.63, "neighbours_at_the_top_Å": "O 2.21, O 2.26, O 2.50, O 2.61, Ga 2.74", "next_site_eV": 2.06, "guest_moves_Å": 3.9, "film's_largest_move_Å": 2.8, "lesser_sites_passed": 3}, {"top_eV": 2.68, "top_is": "a site with next to no barrier beside it", "neighbours_at_the_top_Å": "O 2.26, O 2.31, O 2.40, O 2.40, O 2.63, Ga 2.94", "next_site_eV": 2.68, "neighbours_there_Å": "O 2.26, O 2.31, O 2.40, O 2.40, O 2.63, Ga 2.94", "guest_moves_Å": 2.0, "film's_largest_move_Å": 1.1}], "film's_bonds_changed_at_the_end": {"broken": {"Ga–O": 11}, "made": {"Ga–O": 11}}, "lasting_change_in_the_film_eV": -0.59}}}, "doubts": ["Some of these results are doubtful; see the notes after them."], "notes_on_the_results": {"doubts": ["The search in cell 2 was still finding lower chains or sites near its end."]}, "run_times": ["further relaxations at one charge, in r²SCAN at the searches' cutoff, in our DFT code, 2 runs (106 atoms): 43 to 54 s each on one H100.", "a stretch of the search for hops, in r²SCAN at the searches' cutoff, in our DFT code, 9 runs (106 atoms): 289 to 886 s each on one H100.", "searches for saddles and their ends with a learned potential, and not DFT, 6 runs (106 atoms): 316 to 603 s each on one shared H100.", "saddles from proposed paths, in r²SCAN at the searches' cutoff, in our DFT code, 3 runs (106 atoms): 65 to 174 s each on one H100.", "single points in r²SCAN, with the search for lower states, in our DFT code, 9 runs (105 to 106 atoms): 83 to 493 s each on 8 vCPUs (AMD EPYC 9755).", "single points in r²SCAN, then r²SCAN+rVV10, then PBEsol, with the search for lower states, in our DFT code, 5 runs (106 atoms): 100 to 130 s each on 8 vCPUs (AMD EPYC 9755).", "single points in HSE06, then DD-PBE0, with the search for lower states, in our DFT code, 5 runs (106 atoms): 16 to 26 s each on one H100.", "relaxations of the film with the guest taken out, in r²SCAN at the searches' cutoff, in our DFT code, 3 runs (105 atoms): 177 to 278 s each on 4 vCPUs (AMD EPYC 9755).", "bands that could complete a lower chain, in r²SCAN at the searches' cutoff, in our DFT code, 3 runs (106 atoms): 15 to 63 s each on one H100."]}